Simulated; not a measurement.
{"formula": "SrCa2PdPt8", "space_group": "R-3m", "property": "orbital make-up of the electronic states", "method": {"name": "r²SCAN, with Löwdin's projections of the states", "program": "our DFT code", "known_error": "In our tests on 61 crystals, our DFT code and VASP agreed within 0.05 eV on a centre and 1 point on a share nine times in ten, but another choice of orbitals often changes a share by 10 to 60% of itself, and typically moves a centre by 0.1 eV, or by 0.3 for an early metal's d and 0.7 for a metal's p."}, "notes": ["Our DFT code projects the states on free atoms' orbitals, made orthogonal by Löwdin's method, and our own script averages over energy, so counts and shares are approximate.", "A shell's centre is the mean energy of the middle 80% of its filled states, over all its element's atoms, and its marks are the means around their 10% and 90% points. Its count includes its share of the bonds, so a formally empty shell has one too.", "Energies are from the Fermi level, and states are counted down to −12 eV. A shell may have gaps between its marks, so its centre is a mean and needn't be a level. Weight in a distant band can pull a mark far out, and the centre too.", "Densities of states are of both spins, and are converged to about 5%, except beside narrow peaks and in dips. Those at the Fermi level are averaged over about 0.1 eV, so beside a steep edge they take in its tail.", "The rest of the states lies in shells that aren't named, such as most elements' outer s, or in no orbital, as between the atoms. Most metals' empty p shells aren't projected on, so their neighbours' counts and shares take in part of that weight.", "The empty d shells of Sr and Ca are projected on for the shares, and not for the counts.", "The d shells of Sr and Ca are wide enough to take in part of the neighbours' states, so their weight at the Fermi level can be too high.", "These states are calculated without spin–orbit coupling, which would split Pt 5d."], "structure": {"cell": {"a": 5.422, "c": 26.34}, "sites": [["Sr", "3a", 0, 0, 0], ["Ca", "6c", 0, 0, 0.141], ["Pd", "3b", 0, 0, 0.5], ["Pt", "6c", 0, 0, 0.3324], ["Pt", "18h", 0.1653, 0.8347, 0.249]], "relaxed_in": "r²SCAN", "starting_structure": "a calculated one from the Open Quantum Materials Database"}, "values": {"filled_shells": {"Pd 4d": {"electrons_per_atom": 9.3, "centre_eV": -3.11, "lower_mark_eV": -5.1, "upper_mark_eV": -1.3}, "Pt 5d": {"electrons_per_atom": 9.1, "centre_eV": -3.19, "lower_mark_eV": -5.4, "upper_mark_eV": -1.1}}, "states_at_the_fermi_level_per_eV_per_atom": 0.59, "mean_states_per_eV_per_atom_in_ranges_from_the_fermi_level": {"−1.5 to 0 eV": 0.91, "−0.3 to 0 eV": 0.52, "0 to 0.3 eV": 0.67, "0 to 1.5 eV": 0.42}, "shares_at_the_fermi_level_percent": {"Pt 5d": 74, "Pd 4d": 6, "Ca 3d": 3, "Sr 4d": 2, "the rest": 15}, "states_at_the_fermi_level_per_eV_per_atom_of_its_element": {"Sr 4d": 0.17, "Ca 3d": 0.093, "Pd 4d": 0.4, "Pt 5d": 0.66}}, "ground_state": {"method": "r²SCAN", "program": "our DFT code", "energy_above_hull_meV_per_atom": 42, "magnetic_order": "none"}, "notes_on_the_results": {"notes": ["Within 1.5 eV of the Fermi level the density of states, per eV and atom and averaged over about 0.1 eV, is highest (1.51) at −1.45 eV. Within 1.5 eV of the Fermi level it is lowest (0.22) at +1.10 eV."]}, "run_times": {"this_property": ["Our DFT code, r²SCAN single point with density of states, 2 runs (12 atoms, 8×8×8 k-mesh, 14×14×14 k-mesh for the density of states): 38 to 50 s each on 16 vCPUs.", "Of these, the runs added for the analysis of the shells (methods run: r²SCAN) used 10 vCPU-minutes.", "Of these, the runs added for the analysis of the Fermi level (methods run: r²SCAN) used 13 vCPU-minutes.", "A calculation may also rest on runs that weren't added for it."]}}